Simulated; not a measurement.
{"what": "The passage of one S atom through monolayer h-BN with a single B vacancy.", "series": ["Non-metal atoms through monolayer h-BN with a single B vacancy (the atom changes)", "S atoms through openings in monolayer h-BN (the opening changes)"], "method": "Plane-wave PAW DFT in VASP 6.6.1, with Gaussian smearing of 0.01 eV, and a correction of the energy for the cell's dipole. Structures, and every value that names no other method, are from r²SCAN+rVV10 on Γ alone, at its own lattice constant. Structures, paths and vibrations are on quicker settings (450 eV, coarser grids and softer datasets), and the values under energies are single points at 500 eV. At each minimum and top the next lower total moment was tried too. So was the next higher, if the free guest and the empty sheet have that much, if moments were opposed, or if the gap for turning a spin was under 1.2 eV. Where a low-lying state had two or more unpaired electrons on separate atoms, one start with those opposed was tried as well. The values of HSE06+D3(BJ), rev-vdW-DF2, RPBE+D3(0) are single points at those structures, from r²SCAN+rVV10's lowest spin state and any of another total within 0.4 eV, and not their own minima or saddles. D3 is added by the library dftd3, with no three-body term. The periodic cell is neutral, with one guest, and the sheet free-standing, with no substrate or field. Spin is collinear, with no spin–orbit coupling. Energies are static, with no zero-point or thermal terms, except where they say so.", "search": "The learned potential PET-MAD-S 1.6 proposed the structures: it dropped the atom on up to ten spots of each face (or of one, where they're alike) and put it at 16 random places in the sheet, all within 2.3 Å of the defect's middle, and relaxed 8 ways through, of which 1 had its minima relaxed in DFT. The minima and tops given here were then relaxed in r²SCAN+rVV10, with every atom free and the cell fixed, by our own optimiser. A hop's images were roughly relaxed across it, each with a spring to its proposed place, and its saddle was then converged with no spring. A saddle's order was tested only in the guest's own vibrations. The atom was also dropped into the widest channel in r²SCAN+rVV10 itself, and straight over the potential's best landing if that lay within the sheet and no other drop had reached it. The path is the lowest over all those hops, which may be joined through copies by symmetry. Hops that looked far lower than the highest weren't climbed. No path was tried on which the atom stays behind in place of one of the sheet's, or carries one away, so a lower route may exist.", "lab_check": "This kind missed its only measured barrier: r²SCAN+rVV10 gives 4.2 eV for H through flat graphene, four times the 1.0 eV that one lab infers for it (Sun et al., arXiv:1912.09220), perhaps of another process. H's binding to graphene is within 3% of a value inferred from its lifetime on graphite, and Si's bond in graphene's vacancy within 4% of its imaged length. Six of seven observed sites or moments are right. The exception is H on h-BN, which is seen on B in a thin film, and here rests unbonded. Nothing is checked for the chalcogenides, or for a barrier at a defect.", "known_errors": "The search can miss a lower path or minimum. Two random cases that were searched again, harder and from another seed, gave the same within 1 meV, which is too few to say how often. The cell's size is still untested for atoms. The other functionals are at the main one's lattice constant, so part of their spread is strain. In graphene and h-BN, RPBE gains about 0.8 eV for each Å by which the sheet's bonds lengthen in all, which can be most of a low barrier, and rev-vdW-DF2 a third of that. ", "definitions": "A minimum counts if the guest has pulled none of the sheet's atoms from its place and lies within 3.1 Å of the defect's axis, or else only where no other was found. A landing is the lowest such one that an atom dropped from that side relaxed into, which can lie within the sheet, or any lower one on the paths at over 0.5 Å from the middle on that side, if the way from there has the same top. A barrier is the path's top over that landing, so it leaves out the energy to get away again afterwards. The binding energy is the free atom's and the empty sheet's, less that of the deepest minimum that counts, which needn't lie on the path. A height is over the sheet's middle plane, as that lies about the atom. ", "empty_sheet": {"cell": "N36B35", "lattice_constant_A": 2.498, "faces_are_alike": true, "widest_straight_channel_radius_to_the_nuclei_A": 1.55, "buckling_A": 0.58, "cell_moment_muB": {"r²SCAN+rVV10": 1.0, "HSE06+D3(BJ)": 1.0, "rev-vdW-DF2": 1.0, "RPBE+D3(0)": 1.0}, "largest_opposed_moments_in_the_atoms'_spheres_muB": {"r²SCAN+rVV10": [0.61, -0.55], "HSE06+D3(BJ)": [0.62, -0.57], "rev-vdW-DF2": [0.52, -0.38], "RPBE+D3(0)": [0.53, -0.42]}, "gap_between_the_cells_levels_at_Γ_eV": {"r²SCAN+rVV10": 1.27, "HSE06+D3(BJ)": 2.17}, "about": "It was relaxed from the lowest form that an earlier search, in our DFT code, had found from starts near the plain cut. One whose atoms have hopped to other sites could be lower.", "largest_move_as_the_opening_relaxed_A": 0.33}, "free_atom_moment_muB": {"r²SCAN+rVV10": 2.0, "HSE06+D3(BJ)": 2.0, "rev-vdW-DF2": 2.0, "RPBE+D3(0)": 2.0}, "outcome": "In r²SCAN+rVV10 the top lies 3.8 eV under the free atom, so the barrier and any rate are only those of moving between two bound sites, and not of getting free. In r²SCAN+rVV10 the opening holds the atom 5.7 eV more tightly than the perfect sheet's face does, so getting away costs more than passing.", "energies": {"barrier_from_above_eV": {"r²SCAN+rVV10": 2.68, "HSE06+D3(BJ)": 2.65, "rev-vdW-DF2": 2.62, "RPBE+D3(0)": 2.63}, "binding_energy_eV": {"r²SCAN+rVV10": 6.46, "HSE06+D3(BJ)": 6.8, "rev-vdW-DF2": 6.78, "RPBE+D3(0)": 6.25}, "top_over_the_free_atom_eV": {"r²SCAN+rVV10": -3.78, "HSE06+D3(BJ)": -4.15, "rev-vdW-DF2": -4.16, "RPBE+D3(0)": -3.62}, "deepest_minimum_over_an_adatom_on_the_perfect_sheet_eV": {"r²SCAN+rVV10": -5.71, "HSE06+D3(BJ)": -6.02, "rev-vdW-DF2": -5.8, "RPBE+D3(0)": -5.53}, "top_over_an_adatom_on_the_perfect_sheet_eV": {"r²SCAN+rVV10": -3.03, "HSE06+D3(BJ)": -3.37, "rev-vdW-DF2": -3.18, "RPBE+D3(0)": -2.9}}, "agreement": {"barrier_from_above": "The 4 functionals span 0.060 eV (2% of r²SCAN+rVV10's value), and agree on the sign.", "binding_energy": "The 4 functionals span 0.55 eV (9% of r²SCAN+rVV10's value), and agree on the sign.", "top_over_the_free_atom": "The 4 functionals span 0.54 eV (14% of r²SCAN+rVV10's value), and agree on the sign."}, "the_guest's_vibrations_per_cm": {"about": "Harmonic, and negative where imaginary. The sheet is held still, so the top's lowest, which is taken as the one along the path, can be real. Those under about 100, or 200 for H, are within the noise.", "at_the_landing_from_above": [339, 490, 501], "at_the_top": [-424, 532, 578]}, "what_zero_point_energy_would_add_to_the_barrier_eV": -0.01, "rates": {"about": "Passages a second of an atom at the upper landing, by harmonic transition-state theory with no tunnelling: the prefactor times exp(−barrier/kT). The prefactor has only the guest's own vibrations and zero-point energy, with the sheet held still and soft or imaginary modes taken as at least 50 cm⁻¹, so it's rough, by a factor of ten or more. It leaves out getting away on the far side, and the atom's leaving, pairing or etching the sheet by easier ways.", "at_25_C": {"log10_of_the_prefactor_per_s": 12.9, "log10_of_the_rate_per_s": {"r²SCAN+rVV10": -32.4, "HSE06+D3(BJ)": -31.9, "rev-vdW-DF2": -31.4, "RPBE+D3(0)": -31.5}, "spread_in_decades": 1.0}, "at_400_C": {"log10_of_the_prefactor_per_s": 12.9, "log10_of_the_rate_per_s": {"r²SCAN+rVV10": -7.2, "HSE06+D3(BJ)": -6.9, "rev-vdW-DF2": -6.7, "RPBE+D3(0)": -6.8}, "spread_in_decades": 0.4}}, "landing_from_above": {"height_A": 1.08, "nearest_neighbours_A": {"N": [1.67, 1.67]}, "moment_in_the_guest's_paw_sphere_muB": 0.31, "guest_bader_charge_e": 1.19, "largest_move_of_a_sheet_atom_A": 0.83, "cell_moment_muB": {"r²SCAN+rVV10": 1.0, "HSE06+D3(BJ)": 1.0, "rev-vdW-DF2": 1.0, "RPBE+D3(0)": 1.0}, "gap_between_the_cells_levels_at_Γ_eV": {"r²SCAN+rVV10": 1.61, "HSE06+D3(BJ)": 2.39}}, "top_of_the_path": {"height_A": 0.12, "nearest_neighbours_A": {"N": [1.66, 1.66]}, "moment_in_the_guest's_paw_sphere_muB": 0.09, "guest_bader_charge_e": 0.92, "largest_move_of_a_sheet_atom_A": 1.7, "cell_moment_muB": {"r²SCAN+rVV10": 1.0, "HSE06+D3(BJ)": 1.0, "rev-vdW-DF2": 1.0, "RPBE+D3(0)": 1.0}, "gap_between_the_cells_levels_at_Γ_eV": {"r²SCAN+rVV10": 1.18, "HSE06+D3(BJ)": 2.1}, "energy_of_deforming_the_sheet_alone_eV": 1.05}, "path": {"about": "From above to below, in r²SCAN+rVV10 on the quicker settings. Energies count from the landing from above, and the images' include the smearing's entropy. Images are only roughly relaxed, on springs, and can lie a few per cent over a saddle. Of two humps in a hop that mirror each other only one was climbed.", "steps": [{"minimum_eV": 0.0, "height_A": 1.08, "nearest_neighbours_A": {"N": [1.67, 1.67]}}, {"hop": "climbed", "top_eV": 2.68, "images_height_A": [1.08, 0.62, 0.12, -0.34, -0.77, -1.08], "images_eV": [0.0, 0.83, 2.68, 1.67, 0.4, 0.0], "images_cell_moment_muB": [1.0, 1.0, 1.0, 1.0, 1.0, 1.0]}, {"minimum_eV": 0.0, "height_A": -1.08, "nearest_neighbours_A": {"N": [1.67, 1.67]}}], "crosses_this_far_from_the_axis_A": 0.0}, "structures": {"about": "Cartesian positions in Å, from r²SCAN+rVV10, of the guest and then of 24 of the sheet's atoms about its way.", "cell": [[14.99, 0.0, 0.0], [-7.495, 12.982, 0.0], [0.0, 0.0, 14.0]], "empty": ["N 1.34 -0.77 -0.01", "B -1.26 2.15 0.11", "N 0.02 1.58 0.28", "N -1.25 3.61 0.11", "B 1.22 -2.18 0.00", "N 2.49 -2.88 0.02", "B 2.49 0.03 -0.01", "N 3.75 -0.72 -0.02", "B 1.28 2.18 0.11", "N 2.52 1.46 0.01", "B 0.00 4.33 0.10", "N 1.26 3.63 0.10", "B 3.74 -2.16 0.00", "B 3.76 2.18 -0.01", "N -3.75 -0.73 -0.11", "B -3.75 -2.17 -0.10", "N -2.51 -2.90 -0.10", "B -2.50 0.01 -0.12", "N -1.36 -0.81 -0.30", "B -3.75 2.16 0.00", "N -2.50 1.44 -0.01", "B 0.00 -4.34 0.01", "B -1.25 -2.20 -0.12", "N -0.01 -2.91 -0.02"], "landing_from_above": ["S 0.00 -0.16 1.34", "N 1.32 -0.78 0.53", "B -1.23 2.18 0.07", "N 0.00 1.50 0.10", "N -1.25 3.62 -0.09", "B 1.27 -2.21 0.32", "N 2.50 -2.90 0.07", "B 2.51 0.02 0.26", "N 3.74 -0.72 0.07", "B 1.23 2.18 0.07", "N 2.49 1.45 0.19", "B 0.00 4.33 -0.14", "N 1.25 3.62 -0.09", "B 3.75 -2.16 0.02", "B 3.74 2.17 0.06", "N -3.74 -0.72 0.08", "B -3.75 -2.16 0.03", "N -2.50 -2.90 0.08", "B -2.51 0.02 0.26", "N -1.32 -0.78 0.53", "B -3.74 2.17 0.06", "N -2.49 1.45 0.19", "B 0.00 -4.34 0.13", "B -1.27 -2.21 0.32", "N 0.00 -2.91 0.33"], "top_of_the_path": ["S -0.01 0.00 0.30", "N 1.37 -0.77 -0.23", "B -1.26 2.18 0.03", "N 0.02 1.57 -0.23", "N -1.25 3.62 -0.07", "B 1.26 -2.18 0.04", "N 2.51 -2.89 -0.06", "B 2.57 0.01 -0.27", "N 3.79 -0.72 -0.29", "B 1.29 2.22 -0.27", "N 2.52 1.46 -0.27", "B 0.00 4.34 -0.20", "N 1.27 3.64 -0.29", "B 3.76 -2.17 -0.19", "B 3.77 2.18 -0.26", "N -3.81 -0.74 0.37", "B -3.79 -2.19 0.29", "N -2.55 -2.93 0.37", "B -2.58 -0.06 0.70", "N -1.65 -0.95 1.37", "B -3.72 2.14 0.23", "N -2.46 1.40 0.37", "B -0.01 -4.29 0.23", "B -1.34 -2.21 0.70", "N -0.02 -2.82 0.38"]}, "run_times": ["r²SCAN+rVV10 relaxations of the perfect sheet's unit in VASP, at eight lattice constants (2 atoms): 412 s on 8 vCPUs (AMD EPYC).", "r²SCAN+rVV10 relaxation in VASP, with any trials of other spin states, 4 runs (71 to 72 atoms): 2,602 to 4,435 s each on 16 vCPUs (AMD EPYC, Intel Xeon).", "a search for resting places and paths, by the learned potential PET-MAD-S 1.6 (72 atoms): 387 s on 8 vCPUs (AMD EPYC).", "r²SCAN+rVV10 relaxation of one image across its path, in VASP, 26 runs (72 atoms): 1,235 to 4,234 s each on 16 vCPUs (AMD EPYC, Intel Xeon).", "r²SCAN+rVV10 search for a saddle in VASP, with the guest's vibrations and any trials of other spin states there, 2 runs (72 atoms): 8,088 to 11,680 s each on 16 vCPUs (Intel Xeon).", "r²SCAN+rVV10 search for a saddle in VASP, which didn't settle, 2 runs (72 atoms): 12,738 to 15,617 s each on 16 vCPUs (AMD EPYC).", "single points in VASP, with any trials of other spin states, by r²SCAN+rVV10, rev-vdW-DF2, RPBE+D3(0), 3 runs (71 to 72 atoms): 1,707 to 1,868 s each on 16 vCPUs (AMD EPYC).", "single points in VASP, with any trials of other spin states, by r²SCAN+rVV10, HSE06+D3(BJ), 3 runs (71 to 72 atoms): 784 to 1,268 s each on 32 vCPUs (AMD EPYC, Intel Xeon).", "single points in VASP, with any trials of other spin states, by r²SCAN+rVV10 (71 atoms): 911 s on 16 vCPUs (AMD EPYC).", "the guest's vibrations by finite differences, in r²SCAN+rVV10, in VASP (72 atoms): 1,606 s on 16 vCPUs (AMD EPYC).", "single points in VASP, with any trials of other spin states, by r²SCAN+rVV10, rev-vdW-DF2, RPBE+D3(0) (1 atoms): 563 s on 8 vCPUs (AMD EPYC).", "single points in VASP, with any trials of other spin states, by r²SCAN+rVV10, HSE06+D3(BJ) (1 atoms): 256 s on 8 vCPUs (AMD EPYC).", "single points in VASP, with any trials of other spin states, by r²SCAN+rVV10 (1 atoms): 139 s on 8 vCPUs (AMD EPYC)."]}